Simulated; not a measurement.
{"formula": "La2Pd4InSn3", "space_group": "P-4m2", "property": "relaxed structure and formation energy", "method": {"name": "r²SCAN", "program": "dft", "known_error": "On alloys and other crystals with few anions or none in our tests, it missed measured formation enthalpies by 0.05 eV per atom and volumes by 1.5% on average. Its competing phases and elements may have used any of our builds. Put on one zero, their energies agreed within 0.13 meV per atom in nine of ten, but about one magnetic run in fifty ended in another state."}, "notes": ["A learned potential took the relaxation's first steps, and DFT finished it. No distortion of lower symmetry was looked for, except any that an order of spins or orbitals brings, so the crystal may be unstable against one.", "The values with spin–orbit coupling rest on a further run, with no atom moved. All the others leave it out.", "The hull is built from a list of measured and predicted phases of these elements, in the same method. Most of those were relaxed by a learned potential and then loosely by DFT, which in a few left the potential's cell as it was.", "In our tests the cohesive energies of 22 transition metals missed by 0.4 eV per atom on average, and a compound carries its elements' errors in proportion.", "The states at the Fermi level are averaged over about 0.1 eV.", "A label such as Pd1 counts that element's sites, in the structure's order.", "Our list of phases has no other structure of this formula, so none was compared.", "r²SCAN puts grey tin, the reference for Sn, about 0.1 eV per atom too far below white tin, the metal (against the real difference in Mehl et al., arXiv:2010.07168). So a metal's formation energy can be about 0.1 eV too high for each Sn atom, as our fit to measured intermetallics also finds, with a wide scatter. That changes its energy above the hull only where elemental Sn is a competing phase."], "values": {"formation_energy_eV_per_atom": -0.857, "energy_above_hull_meV_per_atom": 0, "cohesive_energy_eV_per_atom": 4.5, "band_gap_eV": 0.0, "states_at_fermi_level_per_eV_per_atom": 0.57, "unenhanced_sommerfeld_coefficient_mJ_per_K2_per_mol_of_atoms": 1.34, "density_g_per_cm3": 8.58, "volume_Å3_per_atom": 22.73, "magnetic_order": "none", "formation_energy_with_spin_orbit_eV_per_atom": -0.855, "band_gap_with_spin_orbit_eV": 0.0, "states_at_fermi_level_with_spin_orbit_per_eV_per_atom": 0.57, "dimensions_of_bonding": 3, "is_polar": false, "nearest_neighbours_Å": {"Pd–Sn": 2.6, "Pd–In": 2.7, "La–Pd": 3.47}, "neighbours": {"La": "8 Pd (4 at 3.47 and 4 at 3.53 Å), 6 Sn (4 at 3.49 and 2 at 3.60 Å) and 2 In at 3.60 Å [1 more Sn at 3.95 Å]", "Pd1 and Pd2": "4 Sn at 2.67 Å, 4 Pd at 3.26 Å and 4 La at 3.47 Å", "Pd3": "3 Sn (1 at 2.60 and 2 at 2.70 Å), 2 In at 2.70 Å and 4 La at 3.53 Å", "In": "4 Pd at 2.70 Å, 4 Sn at 3.26 Å and 4 La at 3.60 Å [distorted cuboctahedron]", "Sn1": "4 Pd at 2.70 Å, 4 In at 3.26 Å and 4 La at 3.60 Å [distorted cuboctahedron]", "Sn2": "5 Pd (1 at 2.60 and 4 at 2.67 Å) and 4 La at 3.49 Å [1 more La at 3.95 Å]"}, "lowest_mixture_of_other_formulas": [{"formula": "LaPd2Sn2", "space_group": "P4/nmm", "share_of_atoms": 0.75, "formation_energy_eV_per_atom": -0.861, "structure_is_by_analogy": true}, {"formula": "La2Pd3In4", "space_group": "Pnma", "share_of_atoms": 0.15, "formation_energy_eV_per_atom": -0.801, "structure_is_from": "OQMD"}, {"formula": "LaPd3In2", "space_group": "Pnma", "share_of_atoms": 0.1, "formation_energy_eV_per_atom": -0.795, "structure_is_by_analogy": true}], "energy_above_that_mixture_meV_per_atom": -12}, "structure": {"cell": {"a": 4.604, "c": 10.723}, "sites": [["La", "2g", 0, 0.5, 0.2424], ["Pd", "1a", 0, 0, 0], ["Pd", "1b", 0.5, 0.5, 0], ["Pd", "2g", 0, 0.5, 0.6309], ["In", "1c", 0.5, 0.5, 0.5], ["Sn", "1d", 0, 0, 0.5], ["Sn", "2g", 0, 0.5, 0.8737]], "relaxed_in": "r²SCAN", "before_relaxation": {"source": "a calculated one from the Alexandria database", "space_group": "P-4m2", "cell": {"a": 4.608, "c": 10.875}, "sites": [["La", "2g", 0, 0.5, 0.2432], ["Pd", "1a", 0, 0, 0], ["Pd", "1b", 0.5, 0.5, 0], ["Pd", "2g", 0, 0.5, 0.6337], ["In", "1c", 0.5, 0.5, 0.5], ["Sn", "1d", 0, 0, 0.5], ["Sn", "2g", 0, 0.5, 0.874]]}}, "notes_on_the_results": {"notes": ["The formation energy is relative to double hcp La, fcc Pd (ferromagnetic in r²SCAN, unlike the real metal; the moments lower that metal by about 10 meV per Pd atom), tetragonal In and grey Sn.", "The relaxed crystal is itself among the listed phases, one from Alexandria.", "No lower state came from starting with parallel or opposed spins."]}, "run_times": {"relaxation_and_ground_state": ["The learned potential PET-MAD, first guess at the structure, which DFT may not use (10 atoms): 12 s on 4 vCPUs (Intel Xeon).", "r²SCAN single point, 9 runs: from 11 s (10 atoms, 144 k-points, light settings) to 61 s (20 atoms, 72 k-points, spin-polarised, light settings) on 4 vCPUs (AMD EPYC), summing to 4.7 min.", "r²SCAN single point, 2 runs (20 atoms, 72 k-points, spin-polarised, light settings): 22 to 26 s each on 16 vCPUs (AMD EPYC).", "r²SCAN relaxation (10 atoms, 192 k-points, 5 steps): 15 s on 16 vCPUs (AMD EPYC).", "r²SCAN single point with band energies (10 atoms, 196 k-points, bands at 121 k-points): 14 s on 16 vCPUs (AMD EPYC).", "r²SCAN single point with density of states (10 atoms, 147 k-points, 1,176-point k-mesh for the density of states): 12 s on 16 vCPUs (AMD EPYC).", "r²SCAN+SOC single point with density of states (10 atoms, 147 k-points, 1,176-point k-mesh for the density of states): 52 s on 16 vCPUs (AMD EPYC).", "Together these used 57 vCPU-minutes."]}}